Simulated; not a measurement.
{"material": "amorphous SiO₂/largely crystalline HfO₂ with an oxide layer of 50% Ca and 50% Sm", "family": "dipole layers between amorphous silica and largely crystalline hafnia", "design": {"dopant": "Sm", "codopant": "Ca", "share": 50}, "added_cations_1e14_per_cm2": {"Ca": 3.63, "Sm": 3.63}, "method": "Learned potentials made this structure. NEP89 quenched the two films, and PET-MAD relaxed them, and then, with every mass set to 25 u, melted the middle of the stack at 5000 K, held it at 3200 K for 4.5 ps, cooled it to 1400 K in 9 ps and then to 100 K, and relaxed it. r²SCAN in our DFT code at 500 eV (PAW, Γ point, dipole correction) then relaxed it for up to 12 steps, towards 0.12 eV/Å. Atoms tagged 0 stayed where the potentials put them, and those tagged 2 moved as one body. The undoped stacks' and crystalline oxides' values were calculated beforehand in our DFT code, with the same PAW files. A threshold shift is the vacuum step of a blank, which is the same stack with a layer of HfO₂, less this stack's. The learned potential is poor for open 4f shells, so it melted Y in place of Sm, and only the DFT relaxation tells the two apart. There Sm is trivalent, with its 4f electrons held in the core, so their levels are left out of the gap.", "check_against_measurements": "This method missed its check: for six elements, differences between mean shifts were 0.32 V off, where 0.25 was allowed and predicting no change gives 0.44. That supports a large change's direction, and not its size. The other quantities are unchecked. No measured shift was compared for Ca. No measured shift was compared for Sm.", "limits": "There is no silicon channel, gate metal or fixed charge, and the layer was put at the interface by hand. The potentials have no explicit long-range electrostatics. PET-MAD's energies favour large dipoles more than r²SCAN's do, so it probably exaggerates differences between layers. The slab's free faces can set its gap. The melt's height is fixed by an assumed volume for each oxide, which the added thickness mostly repeats.", "note": "This is one small glass. Its step scatters from glass to glass by 0.6 to 1.2 V, depending on the layer, so only the mean of many is a prediction. A state's shares are as our DFT code divides it among the atoms, and another division would give other shares.", "caution": "Some of these results are doubtful; see the notes after them.", "zero_of_the_shifts": "The blank only adds HfO₂ to HfO₂, which should shift nothing, yet its vacuum step lies 0.26 ± 0.05 V from that of the stack with no layer, for an unknown cause. So the zero of these shifts is unsure by about that much, and those from the blank were mostly more negative than the measured ones.", "threshold_shift_of_all_cells_V": {"mean": -0.645, "standard_error": 0.078, "cells": 128, "mean_from_the_stack_with_no_layer": -0.38}, "r2SCAN": {"vacuum_step_hafnia_less_silica_eV": -0.155, "slab_gap_eV": 3.754, "highest_filled_state_shares": {"Si": 0.0, "O": 0.96, "Hf": 0.04, "Sm": 0.0, "Ca": 0.0}, "lowest_empty_state_shares": {"Si": 0.0, "O": 0.46, "Hf": 0.54, "Sm": 0.0, "Ca": 0.0}, "threshold_shift_V": -1.698, "largest_force_left_eV_per_angstrom": 0.088, "dopants": {"Ca": {"effective_coordination_number": 4.28, "oxygen_bond_angstrom": 2.323, "share_of_its_oxygens_on_Si": 0.67, "share_of_its_oxygens_on_Hf": 0.44}, "Sm": {"effective_coordination_number": 5.35, "oxygen_bond_angstrom": 2.318, "share_of_its_oxygens_on_Si": 0.47, "share_of_its_oxygens_on_Hf": 0.53}}, "Si_O_Si_bridges": 42, "oxygens_on_one_Si": 12, "O_O_bonds": 0}, "structure_from_the_learned_potentials": {"cell_angstrom": [10.5, 10.5, 29.0], "elements": "Si Si Si O O O O O Si O O O O O O O O O Si O Si O O O Si O O O O O Si O Si O O Si Si O Si Si Si O O O Si O O O Si O O Si O Si Si O O O O O O O O Si O O O Si Si O Si Si Hf O O Hf Hf O Hf O O O O O O Hf O Hf O Hf Hf O O Hf Hf O O O O Hf O O Hf O O O O Hf Hf Hf O Hf O O O O O Hf O O O O O Hf O Hf Hf O Hf O O O Hf O Hf O O O O O Hf O O O Sm O Sm O Sm Ca O O O Ca O O Ca O Ca O Sm O", "tags": "101000110010010110110100101010110101100011110110011011010001100101011000122122212221121222221212122211121121112211112121112121221111222221211121111111111111111111", "positions_angstrom": [[4.572, 8.391, 11.341], [5.356, 6.507, 5.897], [5.606, 1.496, 9.203], [4.18, 5.397, 5.736], [1.628, 4.806, 5.664], [1.114, 8.47, 7.831], [5.038, 2.438, 10.453], [8.575, 3.05, 11.646], [8.049, 5.33, 6.109], [6.78, 2.412, 8.562], [3.016, 3.937, 14.197], [6.089, 2.103, 6.045], [2.906, 4.525, 7.96], [4.928, 3.973, 12.444], [0.042, 10.028, 6.032], [8.24, 8.103, 12.842], [5.62, 9.305, 12.209], [6.75, 5.894, 5.304], [3.068, 5.552, 9.183], [6.205, 0.28, 10.027], [1.043, 8.726, 6.239], [5.424, 8.024, 9.893], [2.514, 9.02, 5.68], [9.442, 9.755, 8.365], [0.602, 1.685, 9.546], [4.476, 9.098, 7.583], [3.362, 9.368, 10.824], [7.927, 3.803, 6.617], [1.837, 0.921, 14.966], [8.487, 1.21, 6.814], [1.39, 4.174, 11.091], [1.889, 0.858, 10.092], [0.017, 8.71, 8.989], [2.619, 3.248, 11.652], [3.513, 2.834, 6.023], [0.821, 0.513, 13.784], [9.247, 1.587, 11.853], [0.571, 7.324, 5.578], [4.574, 1.642, 6.396], [4.758, 7.742, 8.417], [5.231, 4.028, 10.829], [9.823, 1.127, 10.4], [0.535, 4.654, 12.328], [6.725, 4.472, 10.568], [0.358, 5.767, 6.017], [0.735, 3.231, 9.927], [0.715, 9.076, 10.381], [5.62, 6.753, 7.48], [9.351, 6.058, 8.543], [4.074, 7.113, 12.098], [9.06, 4.914, 9.646], [4.083, 9.208, 6.002], [1.857, 5.487, 10.231], [3.563, 3.088, 12.959], [9.804, 0.37, 7.236], [9.551, 7.451, 9.355], [4.896, 7.964, 5.278], [0.142, 5.61, 7.638], [4.504, 1.344, 8.001], [8.129, 0.484, 12.247], [4.376, 5.038, 9.966], [0.369, 1.413, 7.941], [4.37, 0.25, 5.579], [8.15, 6.593, 13.38], [9.456, 5.36, 5.282], [8.402, 5.666, 12.077], [3.315, 7.041, 8.584], [1.909, 10.009, 10.999], [8.267, 4.511, 11.003], [8.207, 6.273, 7.429], [3.06, 4.377, 6.337], [7.349, 2.369, 7.026], [5.98, 8.015, 18.462], [9.835, 5.26, 23.666], [6.338, 8.067, 23.721], [8.039, 0.545, 19.403], [1.089, 9.218, 23.29], [9.837, 0.01, 23.667], [8.086, 3.967, 23.295], [10.3, 10.082, 14.659], [1.087, 7.748, 21.9], [1.085, 5.224, 21.708], [2.836, 5.26, 23.662], [0.467, 3.603, 18.825], [9.86, 8.729, 17.052], [2.837, 1.384, 22.192], [0.176, 1.347, 17.37], [8.089, 9.217, 23.295], [6.334, 2.817, 23.722], [6.336, 1.381, 22.197], [1.086, 3.968, 23.29], [8.084, 2.496, 21.908], [2.685, 7.141, 19.98], [2.838, 6.634, 22.192], [9.427, 7.057, 18.068], [4.595, 10.473, 21.709], [5.156, 3.277, 18.801], [2.838, 8.07, 23.717], [4.592, 5.224, 21.71], [4.587, 3.968, 23.292], [2.894, 1.02, 20.128], [2.747, 4.21, 20.13], [2.723, 9.27, 19.998], [8.088, 7.747, 21.906], [7.555, 9.229, 18.904], [7.969, 1.694, 17.72], [8.086, 5.221, 21.712], [2.803, 7.15, 16.873], [0.728, 10.042, 16.586], [4.571, 1.358, 18.868], [4.589, 7.748, 21.904], [9.835, 1.382, 22.194], [3.383, 5.336, 17.841], [5.173, 0.965, 17.004], [1.442, 9.92, 18.7], [5.807, 6.552, 19.773], [8.086, 10.472, 21.712], [9.805, 3.244, 17.044], [6.336, 5.258, 23.669], [9.864, 1.208, 20.038], [2.421, 9.052, 16.266], [2.551, 6.294, 15.168], [1.085, 10.473, 21.708], [1.181, 1.672, 19.119], [9.84, 8.069, 23.718], [6.666, 2.087, 16.135], [4.59, 9.218, 23.292], [1.085, 2.497, 21.901], [1.264, 5.413, 19.502], [4.394, 9.502, 19.016], [9.175, 5.148, 17.385], [10.009, 6.542, 19.942], [6.338, 6.631, 22.196], [4.587, 2.498, 21.902], [9.836, 6.633, 22.194], [6.337, 0.008, 23.671], [2.838, 0.01, 23.66], [6.525, 0.847, 14.572], [2.835, 2.82, 23.716], [1.59, 10.218, 12.572], [4.462, 4.916, 19.557], [6.294, 1.195, 20.04], [9.837, 2.819, 23.719], [0.989, 6.577, 17.773], [5.893, 0.939, 12.286], [6.714, 6.268, 14.109], [7.385, 5.322, 15.987], [5.584, 3.778, 15.943], [3.205, 3.635, 16.451], [7.591, 9.047, 10.822], [4.049, 1.597, 13.284], [8.309, 3.279, 15.656], [2.816, 2.008, 17.821], [3.906, 0.069, 15.278], [10.415, 1.647, 12.998], [4.764, 7.599, 16.934], [8.168, 9.732, 14.292], [0.863, 3.785, 15.971], [4.484, 5.939, 13.828], [9.219, 6.149, 14.552], [0.759, 5.206, 14.37], [7.449, 7.035, 17.414]]}, "structure_after_r2SCAN": {"cell_angstrom": [10.5, 10.5, 29.0], "elements": "Si Si Si O O O O O Si O O O O O O O O O Si O Si O O O Si O O O O O Si O Si O O Si Si O Si Si Si O O O Si O O O Si O O Si O Si Si O O O O O O O O Si O O O Si Si O Si Si Hf O O Hf Hf O Hf O O O O O O Hf O Hf O Hf Hf O O Hf Hf O O O O Hf O O Hf O O O O Hf Hf Hf O Hf O O O O O Hf O O O O O Hf O Hf Hf O Hf O O O Hf O Hf O O O O O Hf O O O Sm O Sm O Sm Ca O O O Ca O O Ca O Ca O Sm O", "tags": "101000110010010110110100101010110101100011110110011011010001100101011000122122212221121222221212122211121121112211112121112121221111222221211121111111111111111111", "positions_angstrom": [[4.475, 8.472, 11.276], [5.356, 6.507, 5.897], [5.575, 1.546, 9.208], [4.18, 5.397, 5.736], [1.628, 4.806, 5.664], [1.114, 8.47, 7.831], [5.001, 2.522, 10.419], [8.426, 3.15, 11.637], [8.049, 5.33, 6.109], [6.78, 2.412, 8.562], [2.745, 4.196, 14.039], [6.089, 2.103, 6.045], [2.906, 4.525, 7.96], [4.794, 4.053, 12.428], [0.042, 10.028, 6.032], [8.116, 8.306, 12.728], [5.497, 9.32, 12.213], [6.75, 5.894, 5.304], [3.018, 5.574, 9.17], [6.123, 0.314, 10.023], [1.043, 8.726, 6.239], [5.394, 8.07, 9.884], [2.514, 9.02, 5.68], [9.442, 9.755, 8.365], [0.502, 1.742, 9.529], [4.476, 9.098, 7.583], [3.333, 9.532, 10.75], [7.927, 3.803, 6.617], [1.562, 1.164, 14.913], [8.487, 1.21, 6.814], [1.256, 4.237, 10.97], [1.768, 0.951, 10.139], [0.017, 8.71, 8.989], [2.492, 3.35, 11.561], [3.513, 2.834, 6.023], [0.679, 0.677, 13.661], [9.113, 1.692, 11.778], [0.571, 7.324, 5.578], [4.574, 1.642, 6.396], [4.758, 7.742, 8.417], [5.171, 4.103, 10.836], [9.653, 1.235, 10.302], [0.288, 4.708, 12.116], [6.643, 4.61, 10.576], [0.358, 5.767, 6.017], [0.652, 3.302, 9.784], [0.688, 9.117, 10.384], [5.62, 6.753, 7.48], [9.351, 6.058, 8.543], [3.822, 7.211, 11.929], [8.996, 4.937, 9.634], [4.083, 9.208, 6.002], [1.754, 5.558, 10.146], [3.374, 3.246, 12.917], [9.804, 0.37, 7.236], [9.571, 7.446, 9.344], [4.896, 7.964, 5.278], [0.142, 5.61, 7.638], [4.504, 1.344, 8.001], [8.027, 0.605, 12.237], [4.309, 5.095, 9.975], [0.369, 1.413, 7.941], [4.37, 0.25, 5.579], [7.908, 6.811, 13.24], [9.456, 5.36, 5.282], [8.328, 5.818, 12.033], [3.315, 7.041, 8.584], [1.856, 10.087, 10.999], [8.191, 4.616, 11.002], [8.207, 6.273, 7.429], [3.06, 4.377, 6.337], [7.349, 2.369, 7.026], [5.475, 8.395, 18.203], [9.207, 5.688, 23.457], [5.71, 8.495, 23.512], [7.416, 0.966, 19.273], [0.46, 9.646, 23.081], [9.209, 0.438, 23.458], [7.458, 4.396, 23.086], [10.079, 10.281, 14.446], [0.459, 8.176, 21.691], [0.457, 5.652, 21.499], [2.208, 5.688, 23.452], [-0.117, 3.941, 18.69], [9.306, 9.119, 16.695], [2.209, 1.813, 21.982], [-0.407, 1.688, 17.186], [7.461, 9.645, 23.086], [5.706, 3.246, 23.513], [5.708, 1.809, 21.988], [0.458, 4.396, 23.081], [7.456, 2.925, 21.699], [2.076, 7.514, 19.796], [2.21, 7.062, 21.983], [8.985, 7.428, 17.768], [3.967, 10.902, 21.5], [4.448, 3.601, 18.547], [2.21, 8.498, 23.508], [3.964, 5.653, 21.501], [3.959, 4.396, 23.083], [2.282, 1.378, 19.954], [2.168, 4.668, 19.786], [2.124, 9.62, 19.824], [7.459, 8.175, 21.697], [6.889, 9.719, 18.628], [7.381, 2.089, 17.616], [7.458, 5.649, 21.502], [2.416, 7.462, 16.627], [0.299, 10.416, 16.446], [3.957, 1.624, 18.682], [3.961, 8.177, 21.694], [9.206, 1.81, 21.985], [3.255, 5.798, 17.509], [4.573, 1.464, 16.762], [0.795, 10.244, 18.571], [5.246, 6.976, 19.565], [7.458, 10.9, 21.503], [9.432, 3.619, 16.811], [5.708, 5.686, 23.46], [9.244, 1.602, 19.862], [1.939, 9.359, 16.235], [2.24, 6.718, 14.876], [0.457, 10.902, 21.499], [0.562, 2.011, 18.975], [9.212, 8.498, 23.509], [6.295, 2.322, 15.958], [3.962, 9.646, 23.083], [0.456, 2.925, 21.692], [0.616, 5.791, 19.331], [3.779, 9.876, 18.799], [8.748, 5.501, 17.2], [9.41, 7.009, 19.682], [5.71, 7.06, 21.986], [3.959, 2.927, 21.693], [9.208, 7.061, 21.984], [5.709, 0.436, 23.462], [2.21, 0.439, 23.451], [6.341, 0.858, 14.601], [2.207, 3.248, 23.507], [1.559, 10.294, 12.581], [3.946, 5.298, 19.354], [5.663, 1.629, 19.856], [9.209, 3.248, 23.51], [0.575, 6.893, 17.545], [5.742, 1.005, 12.333], [6.415, 6.518, 13.824], [6.922, 5.602, 15.825], [5.234, 4.028, 15.664], [2.972, 3.784, 16.358], [7.542, 9.214, 10.782], [3.835, 1.772, 13.342], [7.931, 3.525, 15.455], [2.185, 2.194, 17.675], [3.595, 0.098, 15.246], [10.386, 1.804, 12.785], [4.342, 8.225, 16.562], [7.986, 9.694, 14.482], [0.523, 4.124, 15.826], [4.185, 6.108, 13.698], [8.873, 6.455, 14.513], [0.469, 5.514, 14.139], [6.986, 7.426, 17.24]]}, "notes_on_the_results": {"known_limit": "Where our DFT code holds a lanthanide's 4f shell in the core, it uses pslibrary's PAW files with an added f projector. That projector was set by agreement with VASP, so a repeat in VASP isn't wholly independent. "}, "run_times": ["melt and quench of 2 cells with the learned potential PET-MAD, 64 runs (162 atoms): 2,143 to 5,808 s each on 4 vCPUs (AMD EPYC, Intel Xeon).", "r²SCAN relaxation in our DFT code, 128 runs (162 atoms): 126 to 911 s each on 16 vCPUs (AMD EPYC, Intel Xeon).", "HSE06 single point in our DFT code, 4 runs (162 atoms): 661 to 1,191 s each on 16 vCPUs (AMD EPYC, Intel Xeon)."]}